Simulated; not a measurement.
{"formula": "AgHg2RhF8", "space_group": "P2/m", "property": "effective masses", "method": {"name": "r²SCAN+rVV10 without spin–orbit coupling or phonons, as the bare bands' conductivity masses, averaged over each edge's carriers at 300 K", "program": "The DFT code and BoltzTraP2 26.3.1"}, "notes": ["A carrier's mass is the harmonic mean over directions.", "The distance to the next band is the least at one k-point, among the states within 0.1 eV of the edge.", "Spin–orbit coupling on its heavy atoms can change the masses markedly.", "Coordinates of k are in the reciprocal axes of the conventional cell.", "The remaining notes are on the crystal's structure and ground state.", "r²SCAN+rVV10 puts Cu's and Ag's filled d levels too high, so such a compound's gap is typically 1 to 2 eV too narrow, and can close."], "caution": "Some of these results are doubtful; see the notes after them.", "structure": {"cell": {"a": 4.225, "b": 7.397, "c": 5.28, "beta": 100.56}, "sites": [["Ag", "1a", 0, 0, 0], ["Hg", "2l", 0.5, 0.2468, 0.5], ["Rh", "1b", 0, 0.5, 0], ["F", "2m", 0.4543, 0, 0.743], ["F", "2n", 0.4239, 0.5, 0.2284], ["F", "4o", 0.0593, 0.2977, 0.766]], "relaxed_in": "r²SCAN+rVV10", "starting_structure": "a calculated one from the Alexandria database"}, "values": {"electron_mass_mₑ": 0.59, "electron_masses_by_direction_mₑ": {"along b": 0.52, "at 11° from [10−1]": 0.57, "at 2° from [101]": 0.71}, "electron_density_of_states_mass_mₑ": 0.59, "effective_density_of_conduction_states_at_300_K_per_cm3": 1.1e+19, "conduction_bottom_at": "Γ", "distance_to_the_next_conduction_band_eV": 1.71, "hole_mass_mₑ": 3.6, "hole_masses_by_direction_mₑ": {"along b": 1.8, "at 6° from c": 4.5, "at 6° from the normal to the bc plane": 24}, "hole_density_of_states_mass_mₑ": 4.9, "effective_density_of_valence_states_at_300_K_per_cm3": 2.7e+20, "valence_top_at": "zone-boundary point k = (0.5, 0, −0.5)", "distance_to_the_next_valence_band_eV": 0.12}, "ground_state": {"method": "r²SCAN+rVV10", "program": "dft", "energy_above_hull_meV_per_atom": 38, "magnetic_order": "none"}, "notes_on_the_results": {"notes": ["The gap of these bands, 0.57 eV, is well under HSE06's with spin–orbit coupling, 2.05, but HSE06 can overstate the gaps of such compounds, so either may be the nearer.", "The remaining notes are on the crystal's structure and ground state.", "The crystal's strongest bonds, judged by their lengths, formed layers before its relaxation, and now form a three-dimensional network."], "on_the_method": {"known_error": "We have no test on bands as narrow as its holes', whose masses depend strongly on the functional, and whose real carriers often hop as small polarons."}}, "run_times": {"this_property": ["r²SCAN+rVV10 single point with band energies, 5 runs (12 atoms, 144 k-points): from 10 s (bands at 261 k-points) to 14 s (bands at 288 k-points) on 16 vCPUs (Intel Xeon), summing to 61 s.", "BoltzTraP2, band interpolation and Boltzmann transport (12 atoms, 5 bands, 614 irreducible k-points): 11 s on 4 vCPUs (AMD EPYC).", "Together these used 17 vCPU-minutes."]}}